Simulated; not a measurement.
{"formula": "Ba3ZnSb2O9", "space_group": "P6_3/mmc", "property": "barrier to an ion's migration", "of": {"ion": "Zn", "charge": 2, "mechanism": "vacancy", "path": "the easiest that leads in all three directions"}, "method": {"name": "r²SCAN in a supercell, on paths from nudged elastic bands in the learned potential PET-MAD", "program": "The DFT code, with UPET 0.3.1 and ASE 3.30 for the paths", "known_error": "For doubly charged ions in crystals without moments we have compared only four barriers with measurements, which plain r²SCAN missed by 0.1 to 0.3 eV, three of them too low; the highest of those barriers is about 2.7 eV."}, "notes": ["The barrier is the least energy, above the lowest form of one isolated vacancy, at which the hops that were found join into one network in three directions. The energy to make the vacancy, its binding to other defects, and zero-point motion are left out.", "The supercell has 90 atoms and repeats every 10.2 Å, with the crystal's lattice held. The vacancy is made by removing Zn²⁺, against a uniform background charge, so no polaron goes with it.", "The potential's own figures and the size corrections come from structures that the learned potential PET-MAD relaxed and DFT didn't. The potential was trained on r²SCAN, and has no notion of charge.", "Each energy has its own size correction, for the strain between the defect and its periodic copies, which the potential finds in a cell of 270 atoms. By a sum over point charges, the charge's interaction with its copies makes the barrier too high by about 0.8 eV divided by the static permittivity, which wasn't calculated.", "The search follows a limited number of forms and hops, and can miss a lower path.", "Fixed settings of the search for hops, unless a run says otherwise: BFGS relaxes the defect's forms to 0.015 eV/Å or for 150 steps, whichever comes first. Each hop is first relaxed halfway along, in up to 5 of the roomiest ways past the atoms in between. Only hops that may bear on a barrier, and a few more, get a band, by one of those ways. Another way gets one only if its middle lies below that band's top, so a lower way can be missed. A band starts with 5 to 9 images between its ends, and has springs of 1 eV/Å² and the improved tangent. FIRE moves it to 0.3 eV/Å or for 25 steps, and then, with its top image climbing and looser limits for the others, to 0.04 eV/Å or for 80 steps. A band that passes a resting place is split there. A top image that hasn't settled is then moved on its own, by BFGS. A hop is given up if its ends relax to other places, if over 0.12 eV/Å is left on its top image, or if an atom jumps over 2.2 Å between images. In a larger cell BFGS relaxes each form and saddle to 0.01 eV/Å or for 110 steps, with a saddle kept from moving along its unstable mode, or along its band if none is found. It counts as lost there if its fastest atom's distance to one of its 4 nearest neighbours changes by over 0.3 Å. Any band still running 120 minutes into the search is stopped, and so is any relaxation at 180 minutes.", "Fixed settings of the denser bands in PET-MAD: up to 12 hops that still have no saddle, and may decide the easiest path or the barrier that was asked for, get such bands from two starts, and keep the lower. Those have 7 to 35 images between their ends, whatever number the run has set, and springs of 5 eV/Å². FIRE moves them whole for up to 250 steps, and only then do their top images climb, by BFGS. They are given up 220 minutes into the search, and in this potential the search's other two limits on time are 180 minutes longer than usual.", "Fixed settings of DFT's correction of a hop: it takes up to 10 quasi-Newton steps, which start from the potential's force constants and move no atom over 0.2 Å. They end once the next is predicted to change the energy by under 0.02 eV, or 0.06 after the last that is allowed, and that change is added. A saddle whose first forces reach 0.15 eV/Å (rms) is also tested by a step off it, if any step is left.", "The values leave out spin–orbit coupling.", "The remaining notes are on the crystal's structure and ground state.", "The gap in r²SCAN is typically 20 to 30% too narrow, by our tests."], "caution": "Some of these results are doubtful; see the notes after them.", "structure": {"cell": {"a": 5.865, "c": 14.493}, "sites": [["Ba", "2b", 0, 0, 0.25], ["Ba", "4f", "1/3", "2/3", 0.088], ["Zn", "2a", 0, 0, 0], ["Sb", "4f", "1/3", "2/3", 0.6516], ["O", "6h", 0.5185, 0.037, 0.25], ["O", "12k", 0.1693, 0.3386, 0.5841]], "relaxed_in": "r²SCAN", "starting_structure": "a measured one from the Crystallography Open Database"}, "values": {"barrier_in_all_three_directions_eV": 5.38, "hops_calculated_in_DFT": [{"between": "two Zn sites", "length_Å": 5.86, "direction": "along a", "saddle_above_the_lowest_form_eV": 4.62}, {"between": "two Zn sites", "length_Å": 7.25, "direction": "along c", "saddle_above_the_lowest_form_eV": 5.38}], "neighbours_of_the_moving_ion": {"at_the_limiting_saddle": "3 O at 1.83 to 1.91 Å", "nearest_other_atom_there": "Ba at 2.75 Å", "nearest_O_there_had_they_not_moved": "1.63 to 2.64 Å", "nearest_O_when_it_is_on_its_lattice_site": "6 at 2.11 Å"}, "size_correction_in_the_barrier_eV": 0.06, "by_the_learned_potential_alone": {"barrier_in_all_three_directions_eV": 5.15, "energies_along_the_limiting_hop_without_size_correction_eV": [0.0, -0.01, 0.0, 0.16, 0.7, 1.58, 2.46, 3.51, 4.25, 4.67, 4.97, 5.08, 5.05, 4.98, 5.04, 5.0, 4.9, 4.89, 4.94, 4.95, 4.92, 4.98, 5.07, 5.0, 5.06, 5.09, 4.98, 4.67, 4.26, 3.53, 2.47, 1.57, 0.68, 0.14, 0.02, 0.0, 0.0], "limiting_hop_bows_by_Å": 3.3}}, "ground_state": {"method": "r²SCAN", "program": "dft", "energy_above_hull_meV_per_atom": 0, "magnetic_order": "none"}, "notes_on_the_results": {"notes": ["For the vacancy, DFT's energy is that of a structure which the potential relaxed and DFT didn't, since DFT's forces on it were already small. The search tries no hop longer than 7.7 Å, and the 5.38 eV hop is nearly that long, so it may have missed a lower path. As the potential relaxes it, the path of the 5.38 eV hop bows 3.3 Å, so there may be other ways between its ends, which weren't followed.", "In the potential, and before any correction for the cell's size, the limiting hop has a resting place on the way, 0.19 eV below the saddle.", "On the potential's vacancy and saddle, r²SCAN found forces of 0.07 eV/Å (rms). Relaxing the saddle in r²SCAN moved atoms by up to 0.04 Å. That took 1 step for the saddle.", "The easiest path, which crosses the crystal in the ab plane, takes 4.62 eV, by a calculation that rests partly on structures which only the potential relaxed.", "The potential's own barrier is rough, as any over 3 eV is, since a potential learns few cells that are so squeezed.", "In the supercell the potential has 4.60 eV for the saddle that limits its own easiest path, and on the same structures, with no atom moved, a second potential, PET-OMat, has 4.58 eV."]}, "run_times": {"this_property": ["The learned potential PET-MAD, relaxations and nudged elastic bands for a vacancy's hops, then single points of the smaller cell in PET-OMat (89 atoms, at least 2 paths, minima and saddles relaxed again with 269 atoms): 69 min on 16 vCPUs (AMD EPYC).", "The learned potential PET-MAD, finite-difference Hessian to precondition DFT's steps, 3 runs (89 atoms): 84 to 93 s each on 4 vCPUs (AMD EPYC), summing to 4.4 min.", "r²SCAN single point, 5 runs (89 atoms, 1 k-point, charged cell): 49 to 57 s each on 4 vCPUs (Intel Xeon), summing to 4.5 min.", "Together these used 19 vCPU-hours."]}}